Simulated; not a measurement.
{"formula": "RhPd2Be3", "space_group": "P4/mmm", "property": "Bader charges", "method": {"name": "r²SCAN, with Bader's analysis of the density", "program": "our DFT code", "known_error": "In our tests on over 100 crystals, our DFT code's and VASP's mean charges of an element differed by 0.01 e in the median, and by about 0.3 e at most, in perchlorates, where our DFT code's match a calculation with all the electrons."}, "notes": ["A Bader charge is not an oxidation state: in a salt it's usually smaller, and in an alloy it also counts how the atoms share the space.", "Our own script averages the atoms' charges, and gives any maximum of the density on a bond between two like atoms of a non-metal or metalloid to those atoms.", "Electrons between the atoms, as in an electride, count as an atom's unless the density has a maximum there."], "values": {"mean_charges_e": {"Rh": -2.04, "Pd": -1.31, "Be": 1.55}, "mean_basin_volumes_Å3": {"Rh": 20.4, "Pd": 19.1, "Be": 2.3}}, "structure": {"cell": {"a": 2.798, "c": 8.369}, "sites": [["Rh", "1a", 0, 0, 0], ["Pd", "2g", 0, 0, 0.3332], ["Be", "1d", 0.5, 0.5, 0.5], ["Be", "2h", 0.5, 0.5, 0.1502]], "relaxed_in": "r²SCAN", "starting_structure": "a calculated one from the Alexandria database"}, "ground_state": {"method": "r²SCAN", "program": "our DFT code", "energy_above_hull_meV_per_atom": 0, "magnetic_order": "none"}, "run_times": {"this_property": ["Our DFT code, r²SCAN single point with Bader charges (6 atoms, 1,296 k-points): 13 s on 4 vCPUs (Intel Xeon)."]}}